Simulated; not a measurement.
{"formula": "Sb2F7", "space_group": "P2_1/m", "property": "surface energy and band edges", "of": {"face": "(1 0 1)", "termination": "F, with 3 F at 0.41 Å beneath it as cut"}, "method": {"name": "r²SCAN+rVV10 on a slab, with HSE06 for the band edges that are marked so", "program": "dft", "known_error": "In our tests on ten faces, ionisation energies were on average 0.4 eV off in HSE06 and 0.8 in r²SCAN, and up to 1.1 and 1.7 too low (MgO), and seven faces' affinities 0.3 and 0.4 eV off on average, and up to 0.9 and 1.2; the surface energy is untested."}, "notes": ["Layers, chains or molecules can stay where the learned potential left them, with forces under the limit, so the outer atoms' moves are unsure.", "The cut breaks only long contacts, 1.5 Sb–F (2.76 Å) per nm², for the two new faces together.", "The slab is bare and stoichiometric. A learned potential (PET-OMat) chose its cut and starting positions, from which r²SCAN+rVV10 relaxed it, with its middle held. A reconstruction may have been missed.", "The values leave out spin–orbit coupling.", "The remaining notes are on the crystal's structure and ground state.", "The gap of a halide in r²SCAN+rVV10 is typically 25 to 35% too narrow, by our tests."], "values": {"surface_energy_J_per_m2": 0.22, "ionisation_energy_eV": 8.49, "electron_affinity_eV": 4.01, "ionisation_energy_hse06_eV": 9.05, "electron_affinity_hse06_eV": 3.7, "gap_at_face_eV": 4.47, "tensile_surface_stress_averaged_over_directions_N_per_m": 0.1, "outer_atoms_move_out_from_slab_middle_A": {"F": 0.15}}, "structure": {"cell": {"a": 4.664, "b": 10.726, "c": 10.687, "beta": 95.44}, "sites": [["Sb", "2e", 0.0788, 0.25, 0.4776], ["Sb", "2e", 0.6478, 0.25, 0.0795], ["Sb", "4f", 0.3055, 0.5608, 0.2274], ["F", "2e", 0.3424, 0.25, 0.624], ["F", "2e", 0.3667, 0.25, 0.935], ["F", "2e", 0.8087, 0.25, 0.3344], ["F", "2e", 0.8511, 0.25, 0.7868], ["F", "4f", 0.0905, 0.0091, 0.7829], ["F", "4f", 0.1367, 0.6246, 0.4476], ["F", "4f", 0.2434, 0.5803, 0.0414], ["F", "4f", 0.2955, 0.1241, 0.4062], ["F", "4f", 0.367, 0.129, 0.1512]], "relaxed_in": "r²SCAN+rVV10", "starting_structure": "a calculated one from the Materials Project", "slab": {"atoms": 180, "thickness_A": 20.6, "surface_cell": {"a": 10.73, "b": 12.06, "gamma": 90.0}}}, "ground_state": {"method": "r²SCAN+rVV10", "program": "dft", "energy_above_hull_meV_per_atom": 0, "magnetic_order": "none"}, "run_times": {"this_property": ["The learned potential PET-OMat, first guess at the structure, which DFT may not use (36 atoms): 20 s on 4 vCPUs (AMD EPYC).", "The learned potential PET-OMat, screening and relaxations of candidate slabs, 4 runs: from 2.4 min (at most 128 atoms, 1 face) to 22 min (at most 128 atoms, 12 faces) on 16 vCPUs (AMD EPYC), summing to 38 min.", "r²SCAN+rVV10 relaxation in a fixed cell, 8 runs (cell with vacuum): from 30 s (36 atoms, 8 k-points, 9 steps) to 2.4 min (108 atoms, 8 k-points, 11 steps) on 16 vCPUs (AMD EPYC), summing to 12 min.", "r²SCAN+rVV10 single point, 15 runs: from 10 s (36 atoms, 30 k-points) to 75 s (180 atoms, 4 k-points, cell with vacuum) on 16 vCPUs (AMD EPYC), summing to 7.1 min.", "r²SCAN+rVV10 single point with band energies, 5 runs: from 9 s (36 atoms, 20 k-points, bands at 1 k-point) to 3.1 min (180 atoms, 4 k-points, bands at 12 k-points, cell with vacuum) on 16 vCPUs (AMD EPYC), summing to 8.4 min.", "r²SCAN+rVV10 single point with band energies (36 atoms, 12 k-points, bands at 1 k-point): 10 s on 4 vCPUs (AMD EPYC).", "HSE06 single point (36 atoms, 12 k-points): 26 s on 16 vCPUs (AMD EPYC).", "HSE06 single point, 4 runs (cell with vacuum): from 40 s (36 atoms, 6 k-points) to 2.4 min (108 atoms, 2 k-points) on 16 vCPUs (AMD EPYC), summing to 6.2 min.", "Together these used 19 vCPU-hours.", "These runs were for 4 cuts of its faces together."]}}